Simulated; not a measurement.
{"formula": "Ni2CuGa", "space_group": "Pmmn", "property": "Bader charges", "method": {"name": "r²SCAN, with Bader's analysis of the density", "program": "our DFT code", "known_error": "In our tests on over 100 crystals, our DFT code's and VASP's mean charges of an element differed by 0.01 e in the median, and by about 0.3 e at most, in perchlorates, where our DFT code's match a calculation with all the electrons."}, "notes": ["A Bader charge is not an oxidation state: in a salt it's usually smaller, and in an alloy it also counts how the atoms share the space.", "Our own script averages the atoms' charges, and gives any maximum of the density on a bond between two like atoms of a non-metal or metalloid to those atoms.", "Electrons between the atoms, as in an electride, count as an atom's unless the density has a maximum there."], "caution": "The crystal's structure or ground state is in some doubt; see the notes after the results.", "values": {"mean_charges_e": {"Ni": -0.18, "Cu": 0.0, "Ga": 0.37}, "mean_basin_volumes_Å3": {"Ni": 11.4, "Cu": 10.9, "Ga": 11.5}}, "structure": {"origin_choice": 2, "cell": {"a": 4.102, "b": 5.29, "c": 4.176}, "sites": [["Ni", "4e", 0.25, 0.5004, 0.2047], ["Cu", "2a", 0.25, 0.25, 0.7077], ["Ga", "2b", 0.25, 0.75, 0.7083]], "relaxed_in": "r²SCAN", "starting_structure": "a calculated one from the Alexandria database"}, "ground_state": {"method": "r²SCAN", "program": "our DFT code", "energy_above_hull_meV_per_atom": 15, "magnetic_order": "none"}, "notes_on_the_results": {"notes": ["The remaining notes are on the crystal's structure and ground state.", "The crystal lies 15 meV per atom above another structure of this formula, one from our own calculations in space group I4/mmm."]}, "run_times": {"this_property": ["Our DFT code, r²SCAN single point with Bader charges (8 atoms, 972 k-points): 34 s on 4 vCPUs (AMD EPYC)."]}}